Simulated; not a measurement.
{"material": "AlN with Sc on 50% of the cation sites, as a (0001) film at +2% biaxial strain", "wanted": "its permittivity, stiffness and piezoelectric constants", "series": ["AlN with n Sc on cation sites, in a cell of 48 formula units, as a film at +2% strain: the number n changes", "AlN with 24 Sc on cation sites, in a cell of 48 formula units, as a film: the strain changes"], "method": "Plane-wave PAW DFT in our DFT code, at 0 K, in a neutral periodic cell of 48 formula units, Al24Sc24N48, with a smooth cutoff centred at 570 eV (510 in HSE06). Structures were searched with the learned potential PET-MAD, and relaxed on the forces of r²SCAN+rVV10. The cations are in one fixed quasi-random arrangement. The film is a bulk cell with no surfaces, whose plane is held at this strain from the same composition's stress-free wurtzite phase (positive is tensile). Its height is free. Values in r²SCAN, PBEsol and LDA are each relaxed again in that functional, on its own lattice. Gaps are between the last filled and the first empty level on four k-points that include Γ, after a search for lower electronic states, and HSE06's are on the r²SCAN+rVV10 structures. Optical permittivities and Born charges are by perturbation theory, on k-points that our DFT code refines. The ions' harmonic response, the stiffness and the Berry phases are by finite differences on the k-point (¼, ¼, ¼).", "definitions": "Permittivities are relative and at fixed strain, stiffnesses are at fixed field, and piezoelectric constants are the proper ones. All are those of one domain, with no part from moving walls, hopping defects or a change of phase. Axis 3 is c, from a cation to the anion that it bonds along c, and the tensors are averaged about it. d33f = e33/C33 and e31f = e31 − e33·C13/C33 are a clamped film's, kt² = e33²/(e33² + ε₀·ε33·C33), and the sound speed is the longitudinal one at open circuit. Stiffnesses are the slopes of the stress in the strained state, and C13 is that of σ3. The effective polar frequency is that at which one vibration with all the Born charges' strength would give the ions' part of the permittivity. The shifts are means along axis 3, for a field or a strain along it, and linearity is tested only there. Coordinations are Hoppe's effective ones.", "known_errors": ["Mean errors of r²SCAN+rVV10 against measurements at room temperature, with marks that were set beforehand: undoped wurtzites' stiffness, 5% on 15 values (mark 10%); undoped wurtzites' piezoelectric constants, 17% on 6 values (mark 20%); undoped wurtzites' static permittivity, 8% on 5 values (mark 15%); AlScN's stiffness, 5% on 14 values (mark 10%) and 8% on 6 changes with doping (mark 50%); AlScN's piezoelectric constants e, 10% on 11 values (mark 20%) and 22% on 2 changes with doping (mark 50%); AlScN's piezoelectric constants d, 13% on 7 values (mark 30%); d33 in wurtzite alloys other than AlScN, 57% on 4 values (mark 30%), which misses; their gain in d33, 37% on 6 changes with doping (mark 50%); AlN alloys' coupling, 36% on 7 values (mark 30%) and 65% on 2 changes with doping (mark 50%), which misses; AlN alloys' sound speed, 6% on 5 values (mark 7%) and 20% on 3 changes with doping (mark 50%); AlN alloys' static permittivity, 19% on 8 values (mark 20%); wurtzites' optical permittivity, 12% on 11 values (mark 10%) and 37% on 5 changes with doping (mark 50%), which misses.", "For AlN and its alloys alone, the sizes were off by these amounts: static permittivity −35 to +15% (9 values); constants e −13 to +24% (14 values); constants d −22 to +28% (9 values); coupling −4 to +94% (7 values); stiffness −16 to +14% (19 values); optical permittivity −6 to −3% (3 values).", "Most alloys' measured values are films' or resonators', and laboratories differ by up to about half, so that error may not all be the method's. Strained films, GaN's piezoelectric constants and hosts other than AlN, GaN and ZnO weren't checked against measurements.", "Against denser k-meshes, in three alloys, the semilocal permittivities, stiffnesses and e33 moved by 0.2% at most, and the shears' e by under 2%.", "In 8 polar cells VASP, along our DFT code's patterns of shifts, differed on average by 12.6% in the ions' part of ε33, 1.2% in e33 and 0.3% in C33.", "In 12 nitride alloys, the standard deviation between two or three quasi-random arrangements was 0 to 8% in e33, 1 to 12% in d33f and 0 to 5% in ε33."], "phases": {"wurtzite": {"static_permittivity_33": {"r²SCAN+rVV10": 24.7, "r²SCAN": 23.27}, "static_permittivity_11": {"r²SCAN+rVV10": 10.65, "r²SCAN": 10.66}, "optical_permittivity_33": {"r²SCAN+rVV10": 6.0, "r²SCAN": 5.89}, "optical_permittivity_11": {"r²SCAN+rVV10": 5.45, "r²SCAN": 5.41}, "e33_C_per_m2": {"r²SCAN+rVV10": 5.03, "r²SCAN": 4.61}, "e31_C_per_m2": {"r²SCAN+rVV10": -0.97, "r²SCAN": -0.9}, "e15_C_per_m2": {"r²SCAN+rVV10": -0.03, "r²SCAN": -0.03}, "d33f_pm_per_V": {"r²SCAN+rVV10": 51.47, "r²SCAN": 41.43}, "e31f_C_per_m2": {"r²SCAN+rVV10": -8.16, "r²SCAN": -6.46}, "thickness_coupling_kt2_percent": {"r²SCAN+rVV10": 54.2, "r²SCAN": 48.1}, "C33_GPa": {"r²SCAN+rVV10": 98, "r²SCAN": 111}, "C11_GPa": {"r²SCAN+rVV10": 278, "r²SCAN": 276}, "C12_GPa": {"r²SCAN+rVV10": 167, "r²SCAN": 159}, "C13_GPa": {"r²SCAN+rVV10": 140, "r²SCAN": 134}, "C44_GPa": {"r²SCAN+rVV10": 139, "r²SCAN": 132}, "sound_speed_along_c_km_per_s": {"r²SCAN+rVV10": 7.8, "r²SCAN": 7.86}, "gap_eV": {"r²SCAN+rVV10": 1.9, "r²SCAN": 2.13, "HSE06": 2.7}, "lattice_constants_A": {"r²SCAN+rVV10": [3.452, 4.591], "r²SCAN": [3.444, 4.665]}, "no_value": {"PBEsol": "Its stress-free polar phase wasn't found, so the film has no plane.", "LDA": "Its stress-free polar phase wasn't found, so the film has no plane."}, "what_explains_them_in_r²SCAN+rVV10": {"c_over_a": 1.33, "mean_u": 0.4478, "least_and_most_buckling_of_a_column_A": [0.05, 0.38], "volume_per_cation_site_A3": 23.69, "density_g_per_cm3": 3.502, "by_element": {"Al": {"coordination": 4.0, "bond_A": 1.932, "bader_charge_e": 2.5, "born_charge_11_33_e": [2.69, 3.04], "shift_against_N_pm_per_MV_per_cm": 0.67, "shift_against_N_pm_per_percent_of_strain": 2.82}, "Sc": {"coordination": 4.5, "bond_A": 2.127, "bader_charge_e": 1.89, "born_charge_11_33_e": [3.06, 3.52], "shift_against_N_pm_per_MV_per_cm": 0.8, "shift_against_N_pm_per_percent_of_strain": 1.91}, "N": {"coordination": 4.0, "bond_A": 2.01, "bader_charge_e": -2.19, "born_charge_11_33_e": [-2.87, -3.28]}}, "mean_stress_in_the_plane_GPa": 2.3, "effective_polar_frequency_11_33_per_cm": [577, 347], "ions'_part_of_the_permittivity_33": {"linear": 18.7, "between fields of ±1 MV/cm": 18.71}, "with_the_ions_clamped": {"e33_C_per_m2": -0.12, "C33_GPa": 315}, "ions'_part_of_e33_C_per_m2": {"linear": 5.14, "between strains of ±0.5%": 5.15}}}}, "changes": {"from": "AlN with Sc on 50% of the cation sites, as a (0001) film at 0% biaxial strain", "the wurtzite phase's static permittivity along c": {"r²SCAN+rVV10": 6.53, "r²SCAN": 6.25, "methods_agree_on_the_sign": "yes"}, "the wurtzite phase's e33, in C/m²": {"r²SCAN+rVV10": 1.09, "r²SCAN": 1.01, "methods_agree_on_the_sign": "yes"}, "the wurtzite phase's d33 with its plane clamped, in pm/V": {"r²SCAN+rVV10": 19.54, "r²SCAN": 13.69, "methods_agree_on_the_sign": "yes"}, "the wurtzite phase's thickness coupling kt², in %": {"r²SCAN+rVV10": 10.3, "r²SCAN": 8.3, "methods_agree_on_the_sign": "yes"}, "the wurtzite phase's C33, in GPa": {"r²SCAN+rVV10": -26, "r²SCAN": -19, "methods_agree_on_the_sign": "yes"}}, "r²SCAN+rVV10_structure_of_the_wurtzite_phase": {"cell_A": [[10.357, 0.0, 0.0], [0.0, 11.959, 0.0], [0.0, 0.0, 9.182]], "fractional_positions": {"Al": "0.9949 0.0050 0.0066; 0.1648 0.2427 0.0064; 0.9969 0.0121 0.5050; 0.1508 0.2541 0.5082; 0.9945 0.1743 0.7616; 0.1544 0.4094 0.7599; 0.9926 0.6640 0.2664; 0.9902 0.4914 0.5140; 0.9939 0.6589 0.7441; 0.3386 0.1764 0.2671; 0.5020 0.4119 0.2678; 0.5129 0.2503 0.5082; 0.5127 0.9217 0.2646; 0.5085 0.9214 0.7476; 0.8329 0.2509 0.0013; 0.6736 0.0064 0.5101; 0.8341 0.2500 0.5146; 0.6742 0.1679 0.7569; 0.8294 0.4131 0.7556; 0.6642 0.4931 0.0065; 0.8337 0.9112 0.2696; 0.6785 0.4984 0.5087; 0.8314 0.7391 0.5083; 0.6763 0.6599 0.7606", "Sc": "0.9972 0.1652 0.2431; 0.1584 0.4113 0.2392; 0.9907 0.4973 0.9873; 0.1566 0.7528 0.9920; 0.1611 0.9237 0.2431; 0.1534 0.7504 0.4922; 0.1628 0.9263 0.7407; 0.3393 0.0087 0.9959; 0.5016 0.2540 0.9919; 0.3416 0.0065 0.4895; 0.3299 0.1754 0.7337; 0.5097 0.4191 0.7341; 0.3335 0.4913 0.9896; 0.5043 0.7521 0.9873; 0.3331 0.6662 0.2434; 0.3244 0.4885 0.4918; 0.5132 0.7508 0.4971; 0.3292 0.6654 0.7378; 0.6783 0.9986 0.9919; 0.6671 0.1636 0.2466; 0.8277 0.4165 0.2482; 0.8404 0.7521 0.9929; 0.6714 0.6633 0.2397; 0.8395 0.9175 0.7313", "N": "0.9814 0.9947 0.2195; 0.1783 0.2372 0.2161; 0.9928 0.1711 0.4711; 0.1430 0.4101 0.4699; 0.9992 0.0222 0.7124; 0.1451 0.2564 0.7154; 0.9978 0.1681 0.9741; 0.1587 0.3996 0.9762; 0.9923 0.5125 0.2153; 0.1507 0.7467 0.2386; 0.9843 0.6517 0.4796; 0.1554 0.9293 0.4798; 0.9948 0.4932 0.7272; 0.1505 0.7488 0.7273; 0.9989 0.6632 0.9520; 0.1575 0.9308 0.9853; 0.3545 0.0125 0.2395; 0.4929 0.2559 0.2298; 0.3330 0.1879 0.4817; 0.5177 0.4117 0.4819; 0.3461 0.9982 0.7245; 0.5178 0.2454 0.7220; 0.3237 0.1775 0.9602; 0.5103 0.4224 0.9604; 0.3414 0.4890 0.2392; 0.5019 0.7636 0.2334; 0.3324 0.6654 0.4877; 0.5207 0.9252 0.4773; 0.3153 0.4882 0.7310; 0.5182 0.7512 0.7330; 0.3300 0.6658 0.9828; 0.5057 0.9202 0.9574; 0.6754 0.9867 0.2264; 0.8319 0.2509 0.2089; 0.6741 0.1672 0.4785; 0.8324 0.4103 0.4805; 0.6649 0.0089 0.7224; 0.8330 0.2514 0.7246; 0.6787 0.1707 0.9715; 0.8173 0.4080 0.9680; 0.6506 0.4906 0.2163; 0.8461 0.7551 0.2287; 0.6800 0.6556 0.4694; 0.8363 0.9156 0.4819; 0.6841 0.5057 0.7158; 0.8327 0.7369 0.7200; 0.6730 0.6516 0.9766; 0.8512 0.9211 0.9567"}}, "run_times": ["one phase's search with PET-MAD, and its r²SCAN+rVV10 relaxations in our DFT code (96 atoms): 191 s on 4 vCPUs (AMD EPYC).", "one phase's search with PET-MAD, and its r²SCAN+rVV10 relaxations in our DFT code (96 atoms): 192 s on 8 vCPUs (AMD EPYC).", "one phase's r²SCAN+rVV10 relaxations in our DFT code as a clamped film, with starts and steps from PET-MAD (96 atoms): 282 s on 4 vCPUs (Intel Xeon).", "r²SCAN+rVV10 relaxations and responses to fields and strains, for 1 phase, in our DFT code (96 atoms): 1,138 s on 16 vCPUs (AMD EPYC).", "the phases relaxed again in r²SCAN, in our DFT code, with steps from PET-MAD (96 atoms): 128 s on 4 vCPUs (AMD EPYC).", "r²SCAN relaxations and responses to fields and strains, for 1 phase, in our DFT code (96 atoms): 1,721 s on 8 vCPUs (AMD EPYC).", "the phases relaxed again in PBEsol, in our DFT code, with steps from PET-MAD (96 atoms): 121 s on 4 vCPUs (AMD EPYC).", "the phases relaxed again in LDA, in our DFT code, with steps from PET-MAD (96 atoms): 108 s on 4 vCPUs (AMD EPYC).", "HSE06 single points in our DFT code, with a search for lower electronic states (96 atoms): 15 s on one H200."]}